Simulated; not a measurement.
{"formula": "BaAg2SiTe2Se2", "space_group": "C2", "property": "Bader charges", "method": {"name": "r²SCAN+rVV10, with Bader's analysis of the density", "program": "our DFT code", "known_error": "In our tests on over 100 crystals, our DFT code's and VASP's mean charges of an element differed by 0.01 e in the median, and by about 0.3 e at most, in perchlorates, where our DFT code's match a calculation with all the electrons."}, "notes": ["A Bader charge is not an oxidation state: in a salt it's usually smaller, and in an alloy it also counts how the atoms share the space.", "Our own script averages the atoms' charges, and gives any maximum of the density on a bond between two like atoms of a non-metal or metalloid to those atoms.", "The values leave out spin–orbit coupling.", "The remaining notes are on the crystal's structure and ground state.", "r²SCAN+rVV10 puts Cu's and Ag's filled d levels too high, so such a compound's gap is typically 0.6 to 1.1 eV too narrow, and can close."], "caution": "The crystal's structure or ground state is in some doubt; see the notes after the results.", "values": {"mean_charges_e": {"Ag": 0.21, "Ba": 1.46, "Si": 1.61, "Te": -0.68, "Se": -1.07}, "mean_basin_volumes_Å3": {"Ag": 22.9, "Ba": 28.1, "Si": 11.5, "Te": 38.5, "Se": 32.7}}, "structure": {"cell": {"a": 11.036, "b": 7.251, "c": 7.378, "beta": 129.51}, "sites": [["Ag", "4c", 0.3192, 0, 0.3288], ["Ba", "2a", 0, 0.5458, 0], ["Si", "2b", 0, 0.9885, 0.5], ["Te", "4c", 0.1451, 0.1965, 0.8532], ["Se", "4c", 0.1677, 0.8161, 0.4886]], "relaxed_in": "r²SCAN+rVV10", "starting_structure": "a calculated one from the Open Quantum Materials Database"}, "ground_state": {"method": "r²SCAN+rVV10", "program": "our DFT code", "energy_above_hull_meV_per_atom": 47, "magnetic_order": "none"}, "notes_on_the_results": {"notes": ["The remaining notes are on the crystal's structure and ground state.", "The crystal's relaxation moved far from the starting structure."]}, "run_times": {"this_property": ["Our DFT code, r²SCAN+rVV10 single point with Bader charges (8 atoms, 180 k-points): 61 s on 4 vCPUs (Intel Xeon)."]}}